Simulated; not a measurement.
{"formula": "La2IrPd3Sb4", "space_group": "P-4m2", "property": "Mössbauer parameters", "of": {"nucleus": "121Sb"}, "method": {"name": "r²SCAN", "program": "dft", "known_error": "In our tests its isomer shifts missed 16 measured ones by 0.5 mm/s on average, and its quadrupole couplings missed 83 measured ones of various elements, three of them Sb's, by 10% in the median."}, "notes": ["The parameters are for atoms at rest. Velocities are for the γ ray of 37.13 keV. The coupling is eQVzz, for the ground level's tabulated quadrupole moment Q of −543 mb (Stone, IAEA, INDC(NDS)-0833, 2021). A site's number counts its element's sites in the structure's order.", "The isomer shift is against InSb, from the density at the nucleus by a straight line that is fitted to the measured shifts of 16 sites. In our tests that line put InSb itself at +0.47 mm/s, and not at zero. How well it ranks similar crystals hasn't been tested.", "Spin–orbit coupling is left out, which can move the gradients at and beside Ir and Sb. In our tests it moved some heavy elements' by next to nothing, and Bi's in Bi₂Se₃ by over half.", "Where the asymmetry is near 1, the signs and Vzz's axis say little."], "values": {"sites": {"Sb1": {"isomer_shift_mm_per_s": -0.47, "quadrupole_coupling_mm_per_s": 8.01, "Vzz_1e21_V_per_m2": -18.3, "asymmetry": 0, "Vzz_axis": "along c"}, "Sb2": {"isomer_shift_mm_per_s": -0.59, "quadrupole_coupling_mm_per_s": 8.53, "Vzz_1e21_V_per_m2": -19.5, "asymmetry": 0, "Vzz_axis": "along c"}, "Sb3": {"isomer_shift_mm_per_s": 2.11, "quadrupole_coupling_mm_per_s": -0.86, "Vzz_1e21_V_per_m2": 1.97, "asymmetry": 0.93, "Vzz_axis": "at right angles to c"}}, "mean_isomer_shift_mm_per_s": 0.79}, "structure": {"cell": {"a": 4.651, "c": 10.513}, "sites": [["La", "2g", 0, 0.5, 0.2379], ["Ir", "1a", 0, 0, 0], ["Pd", "1b", 0.5, 0.5, 0], ["Pd", "2g", 0, 0.5, 0.6276], ["Sb", "1c", 0.5, 0.5, 0.5], ["Sb", "1d", 0, 0, 0.5], ["Sb", "2g", 0, 0.5, 0.875]], "relaxed_in": "r²SCAN", "starting_structure": "a calculated one from the Alexandria database"}, "ground_state": {"method": "r²SCAN", "program": "dft", "energy_above_hull_meV_per_atom": 67, "magnetic_order": "none"}, "notes_on_the_results": {"notes": ["By Löwdin's projections, Sb1's valence shell holds 1.65 s and 3.43 p electrons, of which the p orbital along the axis of Vzz holds 1.29 electrons, and the two across it 1.07 each on average; Sb2's valence shell holds 1.65 s and 3.43 p electrons, of which the p orbital along the axis of Vzz holds 1.29 electrons, and the two across it 1.07 each on average; Sb3's valence shell holds 1.52 s and 3.52 p electrons, of which the p orbital along the axis of Vzz holds 1.19 electrons, and the two across it 1.17 each on average. These counts move charge from anions to cations, so they compare only between sites with like neighbours, and to about 0.03 electron. In our tests such counts followed large changes of a gradient, but not always those of about 10%. In a few test crystals an s electron was worth about −19 mm/s of shift, and a p electron +1."]}, "run_times": {"this_property": ["r²SCAN single point with electric field gradients (10 atoms, 1,690 k-points): 32 s on 16 vCPUs (AMD EPYC).", "r²SCAN single point with electric field gradients (10 atoms, 784 k-points): 58 s on 4 vCPUs (AMD EPYC).", "r²SCAN single point (10 atoms, 384 k-points): 41 s on 4 vCPUs (AMD EPYC).", "Together these used 15 vCPU-minutes."]}}